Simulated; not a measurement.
{"formula": "MgPt6Bi", "space_group": "P4/mmm", "property": "orbital make-up of the electronic states", "method": {"name": "r²SCAN, with Löwdin's projections of the states", "program": "our DFT code", "known_error": "In our tests on 61 crystals, our DFT code and VASP agreed within 0.05 eV on a centre and 1 point on a share nine times in ten, but another choice of orbitals often changes a share by 10 to 60% of itself, and typically moves a centre by 0.1 eV, or by 0.3 for an early metal's d and 0.7 for a metal's p."}, "notes": ["Our DFT code projects the states on free atoms' orbitals, made orthogonal by Löwdin's method, and our own script averages over energy, so counts and shares are approximate.", "A shell's centre is the mean energy of the middle 80% of its filled states, over all its element's atoms, and its marks are the means around their 10% and 90% points. Its count includes its share of the bonds, so a formally empty shell has one too.", "Energies are from the Fermi level, and states are counted down to −12 eV, or −17 for Bi 6s and Bi 6p. A shell may have gaps between its marks, so its centre is a mean and needn't be a level. Weight in a distant band can pull a mark far out, and the centre too.", "Densities of states are of both spins, and are converged to about 5%, except beside narrow peaks and in dips. Those at the Fermi level are averaged over about 0.1 eV, so beside a steep edge they take in its tail.", "The rest of the states lies in shells that aren't named, such as most elements' outer s, or in no orbital, as between the atoms. Most metals' empty p shells aren't projected on, so their neighbours' counts and shares take in part of that weight.", "These states are calculated without spin–orbit coupling, which would split Bi 6p and Pt 5d."], "values": {"filled_shells": {"Pt 5d": {"electrons_per_atom": 9.1, "centre_eV": -3.27, "lower_mark_eV": -5.5, "upper_mark_eV": -1.2}, "Bi 6s": {"electrons_per_atom": 1.8, "centre_eV": -11.33, "lower_mark_eV": -13.3, "upper_mark_eV": -2.0}, "Bi 6p": {"electrons_per_atom": 2.9, "centre_eV": -5.52, "lower_mark_eV": -7.7, "upper_mark_eV": -2.0}}, "states_at_the_fermi_level_per_eV_per_atom": 0.52, "mean_states_per_eV_per_atom_in_ranges_from_the_fermi_level": {"−1.5 to 0 eV": 0.73, "−0.3 to 0 eV": 0.65, "0 to 0.3 eV": 0.44, "0 to 1.5 eV": 0.43}, "shares_at_the_fermi_level_percent": {"Pt 5d": 92, "Bi 6p": 1, "the rest": 7}, "states_at_the_fermi_level_per_eV_per_atom_of_its_element": {"Pt 5d": 0.63, "Bi 6s": 0.001, "Bi 6p": 0.06}}, "structure": {"cell": {"a": 4.011, "c": 8.12}, "sites": [["Mg", "1a", 0, 0, 0], ["Pt", "1c", 0.5, 0.5, 0], ["Pt", "1d", 0.5, 0.5, 0.5], ["Pt", "4i", 0, 0.5, 0.2347], ["Bi", "1b", 0, 0, 0.5]], "relaxed_in": "r²SCAN", "starting_structure": "a calculated one from the Alexandria database"}, "ground_state": {"method": "r²SCAN", "program": "our DFT code", "energy_above_hull_meV_per_atom": 43, "magnetic_order": "none"}, "notes_on_the_results": {"notes": ["Within 1.5 eV of the Fermi level the density of states, per eV and atom and averaged over about 0.1 eV, is highest (1.53) at the lower end of that range. Within 1.5 eV of the Fermi level it is lowest (0.24) at +0.50 eV."]}, "run_times": {"this_property": ["Our DFT code, r²SCAN single point with density of states (8 atoms, 405 k-points, 2,048-point k-mesh for the density of states): 41 s on 4 vCPUs (AMD EPYC)."]}}